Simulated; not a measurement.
{"formula": "MgIrTlH6", "space_group": "P312", "property": "band gap", "method": {"name": "HSE06, without phonons or spin–orbit coupling, but for the values that name the coupling", "program": "dft", "known_error": "In our tests on nine compounds of Pd, Pt or Ir without moments, none an oxide, fluoride or chloride, HSE06 missed the measured gap by 0.3 eV on average, either way."}, "notes": ["In our tests on eight semiconductors of Ru or Ir, HSE06's gaps were 0.3 eV wider than measured on average, and r²SCAN's were the nearer in six.", "HSE06's band edges were sought on its k-mesh, at points where the ground state's bands lie at or near their edges, and where its own levels pointed to a narrower gap. So a place that symmetry doesn't fix is usually taken from those bands, and is only rough.", "The change that spin–orbit coupling makes to the gap is from HSE06 made self-consistent with it.", "Coordinates of k are in the reciprocal axes of the conventional cell."], "values": {"band_gap_eV": 2.4, "gap_type": "indirect", "valence_top_at": "A", "conduction_bottom_at": "near k = (0.67, −0.33, 0.46)", "least_direct_gap_eV": 3.44, "least_direct_gap_at": "near k = (0.67, −0.33, 0.48)", "band_gap_with_spin_orbit_eV": 2.18, "least_direct_gap_with_spin_orbit_eV": 2.91}, "structure": {"cell": {"a": 4.743, "c": 5.798}, "sites": [["Mg", "1a", 0, 0, 0], ["Ir", "1c", "1/3", "2/3", 0], ["Tl", "1f", "2/3", "1/3", 0.5], ["H", "6l", 0.0522, 0.3963, 0.1777]], "relaxed_in": "r²SCAN", "starting_structure": "a calculated one from the Alexandria database"}, "ground_state": {"method": "r²SCAN", "program": "dft", "energy_above_hull_meV_per_atom": 27, "band_gap_eV": 2.01, "band_gap_with_spin_orbit_eV": 1.76, "magnetic_order": "none"}, "run_times": {"this_property": ["HSE06 single point with band energies, 2 runs (9 atoms, bands at 4 k-points): 12 s (48 k-points) and 14 s (81 k-points) on 16 vCPUs (Intel Xeon).", "HSE06+SOC single point with band energies (9 atoms, 48 k-points, bands at 4 k-points): 92 s on 16 vCPUs (Intel Xeon).", "Together these used 31 vCPU-minutes."]}}